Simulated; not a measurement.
{"formula": "Nd3Ni13B2", "space_group": "P6/mmm", "property": "relaxed structure and ground state", "method": {"name": "revPBE+D3", "program": "our DFT code", "in_general": "The crystal is relaxed with density functional theory in our DFT code, a plane-wave PAW code, using revPBE+D3, with spin. That is revPBE, a GGA functional, with the D3(BJ) correction for dispersion forces. DFT starts from a learned potential's guess (PET-MAD or PET-OMat) where that lies near the starting structure, and from the starting structure too where the guess goes far. A few collinear magnetic orders are tried wherever a moment survives, and the relaxation keeps the starting symmetry unless such an order lowers it. All this is at 0 K, for perfectly ordered crystals, without zero-point energy, spin–orbit coupling or a Hubbard U.", "caveats": ["Holding 4f in the core can leave false steps in formation energy against La and Lu, which keep it in the valence. We haven't measured them in revPBE+D3. A frozen 4f shell overstates the lanthanides' contraction. In our r²SCAN tests against measured cells, insulators' volumes were typically 2% too large with Pr or Nd and 1 to 2% too small with Dy to Tm, against 0.5% too large with Y, La or Lu.", "Our PAW files hold the 4f electrons of Nd in the core, as those of a trivalent ion, so its 4f moments and levels are left out unless a method treats that shell by name."]}, "notes": ["Nd is calculated as trivalent, with its 4f electrons held in the core, so their moment and levels are left out. Its PAW file is pslibrary's, regenerated by Quantum ESPRESSO 7.5's atomic code with an added f projector that was set by agreement with VASP.", "Holding 4f in the core can leave false steps in formation energy against La and Lu, which keep it in the valence. We haven't measured them in revPBE+D3. A frozen 4f shell overstates the lanthanides' contraction. In our r²SCAN tests against measured cells, insulators' volumes were typically 2% too large with Pr or Nd and 1 to 2% too small with Dy to Tm, against 0.5% too large with Y, La or Lu."], "values": {"volume_Å3_per_atom": 12.77, "density_g_per_cm3": 8.79, "formation_energy_eV_per_atom": -0.353, "band_gap_eV": 0.0, "magnetic_order_without_4f_moments": "antiferromagnetic", "net_spin_moment_without_4f_moments_μB_per_formula_unit": 0.0, "largest_atomic_spin_moment_without_4f_moments_μB": 0.29}, "structure": {"cell": {"a": 4.957, "c": 10.802}, "sites": [["Nd", "1a", 0, 0, 0], ["Nd", "2e", 0, 0, 0.3273], ["Ni", "3g", 0.5, 0, 0.5], ["Ni", "4h", "1/3", "2/3", 0.3192], ["Ni", "6i", 0.5, 0, 0.1338], ["B", "2c", "1/3", "2/3", 0]], "relaxed_in": "revPBE+D3", "starting_structure": "a measured one from the Crystallography Open Database", "before_relaxation": {"space_group": "P6/mmm", "cell": {"a": 5.005, "c": 10.904}, "sites": [["Nd", "1a", 0, 0, 0], ["Nd", "2e", 0, 0, 0.328], ["Ni", "3g", 0.5, 0, 0.5], ["Ni", "4h", "1/3", "2/3", 0.323], ["Ni", "6i", 0.5, 0, 0.134], ["B", "2c", "1/3", "2/3", 0]]}}, "measured": ["Measured at an unlisted temperature: a = 5.005 Å and c = 10.904 Å (Dopovidi Akademii Nauk Ukrains'koi RSR, Seriya A: Fiziko-Matematichni Ta Tekhnichni Nauki 43, 87, 1981; COD 1510785). The relaxed volume is 2.8% smaller. In the measured cell, the relaxed fractional coordinates put every atom within 0.05 Å of its measured place."], "notes_on_the_results": {"notes": ["Relaxed Nd₃Ni₁₃B₂: space group P6/mmm, 18 atoms in the primitive cell, 12.77 Å³ per atom, 8.79 g/cm³", "Neighbours: Nd1 has 6 B at 2.86 Å, 12 Ni at 2.87 Å and 2 Nd at 3.54 Å. Nd2 has 18 Ni (6 at 2.86, 6 at 3.10 and 6 at 3.24 Å) and 2 Nd at 3.54 and 3.73 Å. Ni1 has 8 Ni (4 at 2.42 and 4 at 2.48 Å) and 4 Nd at 3.10 Å [icosahedron]. Ni2 has 9 Ni (3 at 2.42, 3 at 2.46 and 3 at 2.86 Å) and 3 Nd at 2.86 Å. Ni3 has 2 B at 2.03 Å (89° apart), 6 Ni (2 at 2.46 and 4 at 2.48 Å) and 4 Nd (2 at 2.87 and 2 at 3.24 Å) [1 more Ni at 2.89 Å]. B has 6 Ni at 2.03 Å and 3 Nd at 2.86 Å [BNi₆Nd₃ tricapped trigonal prism].", "Formation energy: −0.353 eV per atom, from double hcp Nd (space group P6_3/mmc), ferromagnetic fcc Ni (space group Fm-3m) and α-rhombohedral B (space group R-3m).", "Magnetism: undecided, since the lowest states are too close to rank with confidence. One has a net moment of 1.3 μB per formula unit, and the results here are for another, which is antiferromagnetic, with no net moment. Spins are parallel out to 6.56 Å, and opposed in all of the Ni2–Ni2 pairs at 6.90 Å and in none at 6.93 Å. The spins form (001) layers 1.9 to 6.9 Å apart, three up and three down. The moments within atomic spheres, whose radii are about 0.4 of each atom's shortest bond and so grow with it, are Ni1 ±0.29, Ni2 ±0.17, Ni3 ±0.04 μB. DFT often gives a metal weak moments that the real one lacks, so these may not be real. Nd's 4f moment is left out, since its 4f electrons are held in the core.", "This is the lowest state found from six collinear starts. On the structure relaxed from parallel spins, rougher runs with fewer k-points give the states these energies in meV per magnetic atom, by the share of Ni2–Ni2 pairs that are opposed: this order (all at 6.90 Å and none at 6.93 Å), −0.3; parallel (0.3 μB on only 3/7 of the Ni), 0; no moments, +3.6. With the full k-points, and relaxed only where that promised a gain, this state lies 0.4 meV per magnetic atom below parallel spins. Relaxing this order promised next to no gain, so its structure is the one to which the parallel start relaxed. The atoms that count as magnetic here are 54% of the Ni.", "Band gap (revPBE+D3): none, so it is a metal. The density of states at the Fermi level, averaged over about 0.1 eV, is 0.67 per eV per atom."]}, "run_times": {"this_calculation": ["The learned potential PET-OMat, first guess at the structure, which DFT may not use (18 atoms): 7 s on 4 vCPUs (AMD EPYC).", "Our DFT code, revPBE+D3 single point, 5 runs (18 atoms): from 8 s (196 k-points, light settings) to 65 s (196 k-points, spin-polarised, light settings) on 4 vCPUs (AMD EPYC), summing to 2.6 min.", "Our DFT code, revPBE+D3 single point, 6 runs (spin-polarised): from 32 s (36 atoms, 300 k-points) to 2.1 min (36 atoms, 96 k-points, light settings) on 16 vCPUs, summing to 6.7 min.", "Our DFT code, revPBE+D3 relaxation (18 atoms, 256 k-points, spin-polarised, 5 steps): 1.9 min on 16 vCPUs (Intel Xeon).", "Our DFT code, revPBE+D3 single point with band energies (36 atoms, 300 k-points, bands at 66 k-points, spin-polarised): 2.8 min on 16 vCPUs (Intel Xeon).", "s-dftd3, D3 dispersion energies at several volumes (18 atoms): 1 s on 4 vCPUs (AMD EPYC).", "Together these used 3.2 vCPU-hours."]}}